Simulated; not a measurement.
{"formula": "V2IrB2", "space_group": "Pnnm", "property": "Mössbauer parameters", "of": {"nucleus": "193Ir"}, "method": {"name": "r²SCAN", "program": "dft", "known_error": "These runs use's own PAW data, which differ from the ground state's."}, "notes": ["Spin–orbit coupling is left out, which can move the gradients at and beside Ir. In our tests it moved some heavy elements' by next to nothing, and Bi's in Bi₂Se₃ by over half."], "values": {"sites": {"Ir": {"isomer_shift_mm_per_s": 0.9, "quadrupole_splitting_mm_per_s": 2.99, "Vzz_1e21_V_per_m2": 19.4, "asymmetry": 0.09, "Vzz_axis": "along c"}}}, "structure": {"cell": {"a": 7.134, "b": 9.226, "c": 3.074}, "sites": [["V", "4g", 0.0737, 0.1397, 0], ["V", "4g", 0.3153, 0.8677, 0], ["Ir", "4g", 0.1274, 0.6043, 0], ["B", "4g", 0.3755, 0.2678, 0], ["B", "4g", 0.3854, 0.4604, 0]], "relaxed_in": "r²SCAN", "starting_structure": "a calculated one from the Materials Project"}, "ground_state": {"method": "r²SCAN", "program": "dft", "energy_above_hull_meV_per_atom": 50, "magnetic_order": "none"}, "notes_on_the_results": {"notes": ["The parameters are for atoms at rest. Velocities are for the γ ray of 73 keV. The splitting has the sign of eQVzz, for the ground level's tabulated quadrupole moment Q of +751 mb (Stone, IAEA, INDC(NDS)-0833, 2021).", "By Löwdin's projections in the DFT code, Ir's d orbitals hold 7.80 electrons, and dxy + dx²−y² − (dxz + dyz)/2 − dz² is −0.08, with z along the axis of Vzz. These counts move charge from anions to cations, so they compare only between sites with like neighbours, and to about 0.03 electron. A positive imbalance makes Vzz more positive, but uneven p orbitals, which aren't counted, often outweigh it.", "The isomer shift is against Ir metal, from the density at the nucleus by a straight line that is fitted to the measured shifts of 7 sites. So few sites make the known error itself unsure, and five of them are complex ions, which we calculated in salts of our own choice."]}, "run_times": {"this_property": ["r²SCAN single point with electric field gradients (20 atoms, 900 k-points): 86 s on 4 vCPUs (Intel Xeon).", "r²SCAN single point with electric field gradients on a coarser k-mesh as a check (20 atoms, 440 k-points): 43 s on 4 vCPUs (Intel Xeon).", "r²SCAN single point (20 atoms, 440 k-points): 28 s on 16 vCPUs (AMD EPYC).", "Together these used 16 vCPU-minutes."]}}